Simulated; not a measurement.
{"formula": "RbC2N3", "space_group": "P2_1/c", "property": "orbital make-up of the electronic states", "method": {"name": "r²SCAN, with Löwdin's projections of the states", "program": "our DFT code", "known_error": "In our tests on 61 crystals, our DFT code and VASP agreed within 0.05 eV on a centre and 1 point on a share nine times in ten, but another choice of orbitals often changes a share by 10 to 60% of itself, and typically moves a centre by 0.1 eV, or by 0.3 for an early metal's d and 0.7 for a metal's p."}, "notes": ["Our DFT code projects the states on free atoms' orbitals, made orthogonal by Löwdin's method, and our own script averages over energy, so counts and shares are approximate.", "A shell's centre is the mean energy of the middle 80% of its filled states, over all its element's atoms, and its marks are the means around their 10% and 90% points. Its count includes its share of the bonds, so a formally empty shell has one too.", "What a shell has below the lowest energy that is counted, as in the 2s bands of N, O and F, is left out, so its count can be short.", "Energies are from the valence-band top, and states are counted down to −12 eV, or −17 for Rb 4p. A shell may have gaps between its marks, so its centre is a mean and needn't be a level. Weight in a distant band can pull a mark far out, and the centre too.", "The shares of the highest filled and the lowest empty state are means over any states that are degenerate with them. Those within 0.3 eV can differ, since a flatter band nearby can outweigh that state.", "The rest of the states lies in shells that aren't named, such as most elements' outer s, or in no orbital, as between the atoms. Most metals' empty p shells aren't projected on, so their neighbours' counts and shares take in part of that weight.", "These states are calculated without spin–orbit coupling, which would split Rb 4p.", "The remaining notes are on the crystal's structure and ground state.", "The gap in r²SCAN is typically 20 to 30% too narrow, by our tests."], "values": {"filled_shells": {"Rb 4p": {"electrons_per_atom": 6.0, "centre_eV": -9.31, "lower_mark_eV": -9.6, "upper_mark_eV": -9.0}, "C 2p": {"electrons_per_atom": 2.0, "centre_eV": -5.13, "lower_mark_eV": -9.5, "upper_mark_eV": -2.4}, "N 2p": {"electrons_per_atom": 3.8, "centre_eV": -3.01, "lower_mark_eV": -8.2, "upper_mark_eV": -0.2}}, "shares_within_0.3_eV_of_the_valence_band_top_percent": {"N 2p": 98, "the rest": 2}, "shares_within_0.3_eV_of_the_conduction_band_bottom_percent": {"C 2p": 55, "N 2p": 38, "the rest": 6}, "shares_of_the_highest_filled_state_percent": {"N 2p": 98, "the rest": 2}, "shares_of_the_lowest_empty_state_percent": {"C 2p": 56, "N 2p": 37, "the rest": 7}}, "structure": {"cell": {"a": 3.906, "b": 12.36, "c": 25.413, "beta": 97.89}, "sites": [["Rb", "4e", 0.0494, 0.1496, 0.0146], ["Rb", "4e", 0.1408, 0.589, 0.0986], ["Rb", "4e", 0.4123, 0.0065, 0.2435], ["C", "4e", 0.048, 0.715, 0.7925], ["C", "4e", 0.1905, 0.2506, 0.7923], ["C", "4e", 0.2206, 0.6479, 0.3498], ["C", "4e", 0.2663, 0.6768, 0.8778], ["C", "4e", 0.3839, 0.4993, 0.4017], ["C", "4e", 0.4577, 0.631, 0.9642], ["N", "4e", 0.091, 0.1787, 0.7563], ["N", "4e", 0.089, 0.678, 0.3004], ["N", "4e", 0.1356, 0.6384, 0.8297], ["N", "4e", 0.2544, 0.5394, 0.3565], ["N", "4e", 0.2931, 0.1895, 0.3268], ["N", "4e", 0.3145, 0.7174, 0.3903], ["N", "4e", 0.3512, 0.6004, 0.9162], ["N", "4e", 0.4453, 0.1505, 0.4908], ["N", "4e", 0.4981, 0.0457, 0.941]], "relaxed_in": "r²SCAN", "starting_structure": "a calculated one from the Materials Project"}, "ground_state": {"method": "r²SCAN", "program": "our DFT code", "energy_above_hull_meV_per_atom": 0, "magnetic_order": "none"}, "notes_on_the_results": {"notes": ["The highest energy at which Rb 4p holds most of the states is −8.91 eV, and the next band begins 0.10 eV above that."]}, "run_times": {"this_property": ["Our DFT code, r²SCAN single point with density of states (72 atoms, 63 k-points, 210-point k-mesh for the density of states): 7.3 min on 16 vCPUs (AMD EPYC)."]}}